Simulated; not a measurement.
{"formula": "Pt4Cu3", "space_group": "R3", "property": "optical response and colour of a metal", "method": {"name": "r²SCAN", "program": "dft", "known_error": "In our tests on 21 metals, its reflectance near 633 nm missed the measured one by 4 percentage points in the median, but by 19 to 28 in copper, TiN and AuAl₂, and in an earlier test by 38 in VN."}, "notes": ["The spectrum is that of independent particles, without local fields or spin–orbit coupling. The free electrons' damping isn't calculated, but taken as 0.1 eV. The transitions between bands are smeared by 0.1 eV, and their lifetimes, which would smooth peaks and dips, are left out.", "A reflectance is a flat surface's at normal incidence, and the colour is that of its mirror reflection in daylight. They and ε are means over polarisations. The film is free-standing and has that mean ε, and the sunlight is AM1.5G. The sphere is far smaller than the wavelength, and a value for a range is a mean over photon energy.", "r²SCAN puts the filled d bands of Cu too high, so any transitions from them begin too low, in a true metal by some tenths of an eV.", "The lowest plasmon is taken as the first energy at which ε₁ rises through zero with an ε₂ under 2, or under 5 if that zero is sharp."], "structure": {"cell": {"a": 7.133, "c": 6.595}, "sites": [["Pt", "3a", 0, 0, 0], ["Pt", "9b", 0.0472, 0.8088, 0.6591], ["Cu", "9b", 0.1446, 0.4316, 0.9931]], "relaxed_in": "r²SCAN", "starting_structure": "a calculated one from the Alexandria database"}, "values": {"unscreened_plasma_energy_of_free_electrons_eV": 2.99, "least_unscreened_plasma_energy_over_polarisations_eV": 2.7, "polarisation_of_plasmon_and_onset": "along c", "lowest_plasmon_eV": null, "interband_onset_eV": null, "reflectance_percent": {"450 nm": 63, "550 nm": 68, "633 nm": 71, "650 nm": 71}, "permittivity_at_633_nm": {"ε1": -16, "ε2": 24}, "interband_ε2": {"0.5 eV": 126, "0.75 eV": 99, "1 eV": 78, "1.25 eV": 61, "1.5 eV": 43, "2 eV": 23, "3 eV": 12, "5 eV": 5.2}, "plasmonic_quality_−ε1/ε2_at_633_nm": 0.65, "colour_CIELAB": {"L*": 86, "a*": 1, "b*": 4, "C*": 4}, "sunlight_absorbed_by_an_opaque_piece_percent": 29, "daylight_through_a_10_nm_film_percent": 19, "width_of_hyperbolic_range_eV": 0.0, "absorption_of_a_small_sphere_in_water_um2_per_um3": {"400 to 700 nm": 14, "700 to 1350 nm": 2.6}, "mean_interband_ε2_from_800_to_2500_nm": 78}, "ground_state": {"method": "r²SCAN", "program": "dft", "energy_above_hull_meV_per_atom": 38, "magnetic_order": "none"}, "notes_on_the_results": {"notes": ["The free electrons' plasma energy is 2.99 eV (2.7 across c and 3.5 along c). The plasmon is given for light polarised along c, where the crystal conducts best. That polarisation's ε₁ first rises through zero at 0.29 eV, but with an ε₂ of 239 that is too damped to count as a plasmon. That polarisation has no plasmon up to 24 eV.", "Up to 8 eV, the mean ε₂ of the transitions between bands has a local peak of 5.6 at 6.5 eV. For light polarised along c, the ε₂ of the transitions between bands is already over 1 at 0.3 eV, the lowest energy that is looked at, so no onset is given.", "The absorption of a small sphere of it in water has no strong, clear peak between 0.5 and 5 eV, but rises to 90 μm² per μm³ by 5 eV. The sphere's plasmon needs ε₁ near −3.5 and a small ε₂.", "From 0.55 eV to 0.85 eV, ε₁ is negative for one polarisation and positive for another, and that is the widest of several such stretches. But to count as hyperbolic it has to be larger in size than ε₂ in both, and no such range is 0.05 eV wide. Within that stretch it comes nearest at 0.73 eV, where ε is 8.1 + 96i across c and −11 + 115i along c."]}, "run_times": {"this_property": ["r²SCAN single point with independent-particle optics (7 atoms, 686 k-points, 117 bands, k·p interpolation between the k-points): 2.4 min on 4 vCPUs (AMD EPYC)."]}}